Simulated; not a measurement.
{"series": "The ions of Ir(iPr-amd)(CO)ₙ, in the gas", "what_changes": "the number of CO ligands, n", "about": "These values are gathered from the members' own records, and the series may have further members that aren't given here. A pair of members is compared in the methods that have both. The methods disagree on it if two put it in opposite orders, each by more than any stated margin, and it's otherwise too close to tell if one is within that margin. Signs are counted likewise. A percentage is null where the mean size is within the margin. Agreement between methods doesn't show that they're right.", "quantities": [{"quantity": "the vertical ionisation energy, in eV", "methods_and_checks": ["Single points in PySCF, in a triple-zeta basis with diffuse functions (quadruple zeta for CCSD(T)), on ωB97X-D3(BJ) structures, with a shared spin–orbit shift and, unless the value is vertical, zero-point energy. A member may never have been made. The check that follows covers only the members that are marked as within it. On 24 measured vertical ionisation energies of transition metals' compounds (d⁰ and d¹⁰ halides and oxides, metallocenes and two carbonyls), ωB97M-V is off by a mean of 0.22 eV (2.3%), which passes the limit of 5% that was set beforehand, as do its trends."], "members": [{"member": "Ir(iPr-amd)", "ωB97M-V": 5.92, "PBE0-D3(BJ)": 5.87, "r²SCAN-D4": 5.84, "B2GP-PLYP-D3(BJ)": 6.0}, {"member": "Ir(iPr-amd)(CO)", "ωB97M-V": 6.83, "PBE0-D3(BJ)": 6.75, "r²SCAN-D4": 6.65, "B2GP-PLYP-D3(BJ)": 7.0}, {"member": "Ir(iPr-amd)(CO)2", "ωB97M-V": 7.41, "PBE0-D3(BJ)": 7.29, "r²SCAN-D4": 7.21, "B2GP-PLYP-D3(BJ)": 7.59}], "agreement": {"margin": 0.05, "all methods": {"on_each_member's_sign": {"agree": 3, "disagree": 0}, "on_each_pair's_order": {"agree": 3, "disagree": 0}}, "PBE0-D3(BJ) against ωB97M-V": {"on_each_member's_sign": {"agree": 3, "disagree": 0}, "on_each_pair's_order": {"agree": 3, "disagree": 0}, "mean_difference": -0.0833, "mean_absolute_difference_as_percent_of_the_mean_size": 1.2, "mean_absolute_difference_in_changes_between_members_as_percent_of_their_mean_size": 4.7}, "r²SCAN-D4 against ωB97M-V": {"on_each_member's_sign": {"agree": 3, "disagree": 0}, "on_each_pair's_order": {"agree": 3, "disagree": 0}, "mean_difference": -0.153, "mean_absolute_difference_as_percent_of_the_mean_size": 2.3, "mean_absolute_difference_in_changes_between_members_as_percent_of_their_mean_size": 8.1}, "B2GP-PLYP-D3(BJ) against ωB97M-V": {"on_each_member's_sign": {"agree": 3, "disagree": 0}, "on_each_pair's_order": {"agree": 3, "disagree": 0}, "mean_difference": 0.143, "mean_absolute_difference_as_percent_of_the_mean_size": 2.1, "mean_absolute_difference_in_changes_between_members_as_percent_of_their_mean_size": 6.7}}}, {"quantity": "the adiabatic ionisation energy, in eV", "methods_and_checks": ["Single points in PySCF, in a triple-zeta basis with diffuse functions (quadruple zeta for CCSD(T)), on ωB97X-D3(BJ) structures, with a shared spin–orbit shift and, unless the value is vertical, zero-point energy. A member may never have been made. Each ion has the lowest form that any start reached. Other isomers weren't searched for, and may lie lower. The check that follows covers only the members that are marked as within it. On 23 measured adiabatic ionisation energies of transition metals' compounds (small oxides, carbonyls, Cp compounds and three monofluorides), ωB97M-V is off by a mean of 0.22 eV (2.9%), which passes the limit of 5% that was set beforehand, as do its trends."], "members": [{"member": "Ir(iPr-amd)", "ωB97M-V": 5.83, "PBE0-D3(BJ)": 5.73, "r²SCAN-D4": 5.68, "B2GP-PLYP-D3(BJ)": 5.86}, {"member": "Ir(iPr-amd)(CO)", "ωB97M-V": 6.56, "PBE0-D3(BJ)": 6.52, "r²SCAN-D4": 6.48, "B2GP-PLYP-D3(BJ)": 6.67}, {"member": "Ir(iPr-amd)(CO)2", "ωB97M-V": 7.13, "PBE0-D3(BJ)": 7.05, "r²SCAN-D4": 7.01, "B2GP-PLYP-D3(BJ)": 7.35}], "agreement": {"margin": 0.05, "all methods": {"on_each_member's_sign": {"agree": 3, "disagree": 0}, "on_each_pair's_order": {"agree": 3, "disagree": 0}}, "PBE0-D3(BJ) against ωB97M-V": {"on_each_member's_sign": {"agree": 3, "disagree": 0}, "on_each_pair's_order": {"agree": 3, "disagree": 0}, "mean_difference": -0.0733, "mean_absolute_difference_as_percent_of_the_mean_size": 1.1, "mean_absolute_difference_in_changes_between_members_as_percent_of_their_mean_size": 4.6}, "r²SCAN-D4 against ωB97M-V": {"on_each_member's_sign": {"agree": 3, "disagree": 0}, "on_each_pair's_order": {"agree": 3, "disagree": 0}, "mean_difference": -0.117, "mean_absolute_difference_as_percent_of_the_mean_size": 1.8, "mean_absolute_difference_in_changes_between_members_as_percent_of_their_mean_size": 5.4}, "B2GP-PLYP-D3(BJ) against ωB97M-V": {"on_each_member's_sign": {"agree": 3, "disagree": 0}, "on_each_pair's_order": {"agree": 3, "disagree": 0}, "mean_difference": 0.12, "mean_absolute_difference_as_percent_of_the_mean_size": 1.8, "mean_absolute_difference_in_changes_between_members_as_percent_of_their_mean_size": 14.6}}}, {"quantity": "the adiabatic electron affinity, in eV", "methods_and_checks": ["Single points in PySCF, in a triple-zeta basis with diffuse functions (quadruple zeta for CCSD(T)), on ωB97X-D3(BJ) structures, with a shared spin–orbit shift and, unless the value is vertical, zero-point energy. A member may never have been made. Each ion has the lowest form that any start reached. Other isomers weren't searched for, and may lie lower. The check that follows covers only the members that are marked as within it. On 36 measured adiabatic electron affinities of transition metals' compounds (mostly oxides and carbonyls, with only two halides), ωB97M-V is off by a mean of 0.20 eV (9.8%), which passes the limit of 12% that was set beforehand, as do its trends."], "members": [{"member": "Ir(iPr-amd)", "note": "Ir(iPr-amd)⁻ has 1 stretched or broken Ir–N bond (2.98 Å). So this value isn't comparable with an intact ion's. The methods disagree on the spin of Ir(iPr-amd)⁻: the quartet is lower in B2GP-PLYP-D3(BJ), by up to 0.05 eV. The relaxed Ir(iPr-amd)⁻ is taken as the doublet in every method. In the reference determinant of B2GP-PLYP-D3(BJ), Ir(iPr-amd)⁻ is a mixture of spins (⟨S²⟩ is 1.21, against 0.75 for a pure doublet), which makes B2GP-PLYP-D3(BJ) less sure.", "ωB97M-V": 0.76, "PBE0-D3(BJ)": 0.72, "r²SCAN-D4": 0.83, "B2GP-PLYP-D3(BJ)": 0.54}, {"member": "Ir(iPr-amd)(CO)", "ωB97M-V": 1.18, "PBE0-D3(BJ)": 1.2, "r²SCAN-D4": 1.33, "B2GP-PLYP-D3(BJ)": 1.31}, {"member": "Ir(iPr-amd)(CO)2", "ωB97M-V": 0.1, "PBE0-D3(BJ)": 0.22, "r²SCAN-D4": 0.37, "B2GP-PLYP-D3(BJ)": 0.17}], "agreement": {"margin": 0.05, "all methods": {"on_each_member's_sign": {"agree": 3, "disagree": 0}, "on_each_pair's_order": {"agree": 3, "disagree": 0}}, "PBE0-D3(BJ) against ωB97M-V": {"on_each_member's_sign": {"agree": 3, "disagree": 0}, "on_each_pair's_order": {"agree": 3, "disagree": 0}, "mean_difference": 0.0333, "mean_absolute_difference_as_percent_of_the_mean_size": 8.8, "mean_absolute_difference_in_changes_between_members_as_percent_of_their_mean_size": 14.8}, "r²SCAN-D4 against ωB97M-V": {"on_each_member's_sign": {"agree": 3, "disagree": 0}, "on_each_pair's_order": {"agree": 3, "disagree": 0}, "mean_difference": 0.163, "mean_absolute_difference_as_percent_of_the_mean_size": 24.0, "mean_absolute_difference_in_changes_between_members_as_percent_of_their_mean_size": 18.5}, "B2GP-PLYP-D3(BJ) against ωB97M-V": {"on_each_member's_sign": {"agree": 3, "disagree": 0}, "on_each_pair's_order": {"agree": 3, "disagree": 0}, "mean_difference": -0.00667, "mean_absolute_difference_as_percent_of_the_mean_size": 20.6, "mean_absolute_difference_in_changes_between_members_as_percent_of_their_mean_size": 32.4}}}, {"quantity": "the peak of the total cross section for ionisation by electrons, in Å²", "methods_and_checks": ["The binary-encounter-Bethe (BEB) model, on PySCF's Hartree–Fock orbitals with its threshold moved to DFT's ionisation energy, or on G₀W₀'s levels from ωB97X-D3(BJ). Both have core potentials beyond Ne. On 1 measured peak cross section of a transition metal's compound, BEB on Hartree–Fock's levels is off by 0.30 Å² (2.0%), but that is too few to judge."], "members": [{"member": "Ir(iPr-amd)", "BEB on Hartree–Fock's levels": 33.2, "BEB on G₀W₀'s levels": 39.1}, {"member": "Ir(iPr-amd)(CO)", "BEB on Hartree–Fock's levels": 33.2, "BEB on G₀W₀'s levels": 39.0}, {"member": "Ir(iPr-amd)(CO)2", "BEB on Hartree–Fock's levels": 34.3, "BEB on G₀W₀'s levels": 40.3}], "agreement": {"BEB on G₀W₀'s levels against BEB on Hartree–Fock's levels": {"on_each_member's_sign": {"agree": 3, "disagree": 0}, "on_each_pair's_order": {"agree": 2, "disagree": 0, "too_close_to_tell": 1}, "mean_difference": 5.9, "mean_absolute_difference_as_percent_of_the_mean_size": 17.6, "mean_absolute_difference_in_changes_between_members_as_percent_of_their_mean_size": 18.2}}}, {"quantity": "the mean static electronic polarisability, in Å³", "methods_and_checks": ["ωB97M-V without its VV10 term, in PySCF, with all electrons in x2c-TZVPPall and diffuse functions. The polarisability is the electronic part alone, from the dipole in small static fields. The check that follows covers only the members that are marked as within it. On 16 measured polarisabilities (of hydrides, halides, three metallocenes and OsO4), ωB97M-V is off by a mean of 0.31 Å³ (3.6%), which passes the limit of 6% that was set beforehand, as do its trends."], "members": [{"member": "Ir(iPr-amd)", "ωB97M-V": 24.4}, {"member": "Ir(iPr-amd)(CO)", "ωB97M-V": 25.3}, {"member": "Ir(iPr-amd)(CO)2", "ωB97M-V": 26.8}]}]}